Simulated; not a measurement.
{"material": "amorphous Ga₀.₇Al₀.₃O₁.₅ on Si", "family": "amorphous insulators on silicon, germanium and other cubic channels", "design": {"channel": "Si", "host": "Ga", "guest": "Al", "share": 0.3, "nitrogen": 0}, "what": "one periodic stack of amorphous Ga₀.₇Al₀.₃O₁.₅ and Si(001), with two interfaces", "formula": "Al16Ga38O97Si88", "method": "A stack is periodic, with two abrupt interfaces on Si(001), and has no native oxide, interlayer, hydrogen or fixed charge. The insulator has just enough extra anions to take the electrons of the faces' cut bonds. The insulator was melted and quenched between the faces by the learned potential PET-MAD, with every mass set to 25 u, under restraints that keep the channel whole, its back bonds free of anions, the anions apart and the film unpolarised. Then r²SCAN relaxed it for up to about eight steps at one k-point, with the channel's inner planes held, and lined up the two sides by the potentials at their atoms. The insulator's edges are medians over 6 cells of the glass alone, which PET-MAD quenched and r²SCAN relaxed. They are from PBE0 with 1/ε∞ of exact exchange, in one snapshot of PET-MAD's zero-point and 300 K vibrations. The channel's edges are HSE06's at r²SCAN's lattice, with the valence edge raised as spin–orbit coupling raises r²SCAN's. The code is our DFT code, but for the channel's lattice and spin–orbit shift and the glass's ε∞, which are VASP's.", "check_against_measurements": {"summary": "This method failed its check, against internal photoemission from one group on 12 channels and photoemission from seven groups on silicon. Between channels, a change in the insulator's conduction edge over the channel's valence edge was 0.68 eV off (root mean square), where 0.5 was allowed and predicting no change gives 0.70. A change of insulator was 0.69 eV off for electrons, against 0.64, and 0.87 for holes, against 0.92. Without silica, both were about twice as far off as predicting no change. Against internal photoemission, the conduction edges of insulators other than silica lay 0.5 eV too low on silicon, on average, and 0.5 eV too high on germanium. Barriers for holes were 0.7 eV too high on average, and Al₂O₃'s and HfO₂'s on silicon 0.9 to 2.3 eV too high. Nine of the alloy channels weren't compared, SiGe among them. The channel's gap, which the barrier for electrons subtracts, is unchecked, as are the density, the permittivity and the bonds.", "properties": {}}, "caveats": ["The potential feels no long-range field, and it sets where the ions near the interface end up, and so the interface's dipole. Melting eight pairs again in r²SCAN moved their mean barriers by up to 0.7 eV, and the standard errors leave that out.", "A stack has a gap if r²SCAN gives it over 0.3 eV at its one k-point. The others are averaged in, and the mean is unsound if they are the majority.", "By our own rule, a cell is partly crystallised if its cations' strongest Bragg peak is over half a perfect crystal's. Glassy ones have 0.15 to 0.4 of it, and some lie between.", "The hybrid's gaps of these glasses can miss those of real films by about 2 eV either way. Silica's is 9.9 eV against a measured 8.9 (Afanas'ev and Stesmans, 2000)."], "this_stack": {"electron_barrier_ev": null, "hole_barrier_ev": null, "r2scan_gap_at_one_k_point_ev": 0.075}, "mean_of_all_stacks": {"electron_barrier_ev": null, "hole_barrier_ev": null, "percent_with_a_gap": 10.0}, "partly_crystallised": false, "strongest_bragg_peak_of_the_cations": 0.248, "mean_atom_of_the_channel_faces": {"bonds_to_insulator_anions": 2.0, "bonds_to_insulator_cations": 0.0, "bonds_along_the_face": 0.0, "share_with_under_four_bonds": 0.0}, "largest_force_left_ev_angstrom": 0.33, "quench_ps": 14.4, "structure_from_learned_potential": {"lattice_angstrom": [[10.88, 0.0, 0.0], [0.0, 10.88, 0.0], [0.0, 0.0, 32.799]], "sites_fractional": [["Si", 0.015, 0.0311, 0.418], ["Si", 0.2471, 0.2181, 0.4141], ["Si", 0.0349, 0.5252, 0.4143], ["Si", 0.2428, 0.7326, 0.4226], ["Si", 0.5344, 0.0182, 0.416], ["Si", 0.7244, 0.2365, 0.4083], ["Si", 0.5217, 0.5177, 0.4191], ["Si", 0.7439, 0.7136, 0.4172], ["Si", 0.1394, 0.3737, 0.3762], ["Si", 0.3842, 0.1127, 0.3722], ["Si", 0.1252, 0.874, 0.3798], ["Si", 0.3794, 0.6284, 0.3772], ["Si", 0.6141, 0.3785, 0.371], ["Si", 0.8763, 0.1276, 0.3723], ["Si", 0.6381, 0.8687, 0.3768], ["Si", 0.8827, 0.6184, 0.372], ["Si", 0.0043, 0.2556, 0.3329], ["Si", 0.2477, 0.9937, 0.3333], ["Si", 0.0027, 0.7544, 0.3333], ["Si", 0.2563, 0.5034, 0.3334], ["Si", 0.4956, 0.2486, 0.3307], ["Si", 0.7529, 0.9975, 0.3324], ["Si", 0.5028, 0.7527, 0.334], ["Si", 0.7503, 0.4976, 0.3314], ["Si", 0.125, 0.125, 0.2902], ["Si", 0.375, 0.375, 0.2902], ["Si", 0.125, 0.625, 0.2902], ["Si", 0.375, 0.875, 0.2902], ["Si", 0.625, 0.125, 0.2902], ["Si", 0.875, 0.375, 0.2902], ["Si", 0.625, 0.625, 0.2902], ["Si", 0.875, 0.875, 0.2902], ["Si", 0.0, 0.0, 0.2488], ["Si", 0.25, 0.25, 0.2488], ["Si", 0.0, 0.5, 0.2488], ["Si", 0.25, 0.75, 0.2488], ["Si", 0.5, 0.0, 0.2488], ["Si", 0.75, 0.25, 0.2488], ["Si", 0.5, 0.5, 0.2488], ["Si", 0.75, 0.75, 0.2488], ["Si", 0.125, 0.375, 0.2073], ["Si", 0.375, 0.125, 0.2073], ["Si", 0.125, 0.875, 0.2073], ["Si", 0.375, 0.625, 0.2073], ["Si", 0.625, 0.375, 0.2073], ["Si", 0.875, 0.125, 0.2073], ["Si", 0.625, 0.875, 0.2073], ["Si", 0.875, 0.625, 0.2073], ["Si", 0.0, 0.25, 0.1659], ["Si", 0.25, 0.0, 0.1659], ["Si", 0.0, 0.75, 0.1659], ["Si", 0.25, 0.5, 0.1659], ["Si", 0.5, 0.25, 0.1659], ["Si", 0.75, 0.0, 0.1659], ["Si", 0.5, 0.75, 0.1659], ["Si", 0.75, 0.5, 0.1659], ["Si", 0.125, 0.125, 0.1244], ["Si", 0.375, 0.375, 0.1244], ["Si", 0.125, 0.625, 0.1244], ["Si", 0.375, 0.875, 0.1244], ["Si", 0.625, 0.125, 0.1244], ["Si", 0.875, 0.375, 0.1244], ["Si", 0.625, 0.625, 0.1244], ["Si", 0.875, 0.875, 0.1244], ["Si", 0.9997, 0.9954, 0.0816], ["Si", 0.2485, 0.2535, 0.0833], ["Si", 0.0022, 0.4962, 0.0811], ["Si", 0.2496, 0.7529, 0.0818], ["Si", 0.5022, 0.9938, 0.0838], ["Si", 0.7511, 0.2525, 0.0814], ["Si", 0.501, 0.498, 0.0827], ["Si", 0.7512, 0.7528, 0.0812], ["Si", 0.1289, 0.371, 0.0372], ["Si", 0.3719, 0.1187, 0.0469], ["Si", 0.125, 0.8737, 0.0378], ["Si", 0.3763, 0.6241, 0.0417], ["Si", 0.6246, 0.3779, 0.0389], ["Si", 0.876, 0.1226, 0.0405], ["Si", 0.6269, 0.8813, 0.0379], ["Si", 0.8783, 0.6256, 0.0407], ["Si", 0.0228, 0.2181, 0.9981], ["Si", 0.2391, 0.0218, 0.9998], ["Si", 0.0223, 0.7232, 0.9963], ["Si", 0.2383, 0.5211, 0.9972], ["Si", 0.504, 0.2265, 0.0053], ["Si", 0.725, 0.0355, 0.9962], ["Si", 0.5214, 0.7273, 0.0005], ["Si", 0.7349, 0.5254, 0.9984], ["Ga", 0.2868, 0.0632, 0.7953], ["Ga", 0.7719, 0.7336, 0.6075], ["O", 0.5751, 0.404, 0.5427], ["Al", 0.0909, 0.6741, 0.7296], ["O", 0.386, 0.9006, 0.7881], ["O", 0.8945, 0.269, 0.5147], ["Ga", 0.2733, 0.4877, 0.5923], ["O", 0.7434, 0.6724, 0.7921], ["Ga", 0.4229, 0.4188, 0.5114], ["Ga", 0.0647, 0.3696, 0.6963], ["Ga", 0.4785, 0.9566, 0.8496], ["O", 0.6129, 0.5007, 0.8426], ["O", 0.4942, 0.286, 0.8829], ["O", 0.3887, 0.5978, 0.8736], ["O", 0.1315, 0.6224, 0.9875], ["O", 0.3097, 0.5027, 0.5397], ["O", 0.197, 0.0717, 0.6025], ["O", 0.6317, 0.1296, 0.4251], ["Al", 0.1978, 0.8594, 0.8557], ["Ga", 0.4924, 0.0906, 0.6445], ["Ga", 0.8349, 0.2391, 0.8476], ["O", 0.1259, 0.4429, 0.8226], ["Ga", 0.598, 0.7624, 0.6842], ["Ga", 0.4293, 0.596, 0.9256], ["O", 0.0047, 0.6643, 0.7767], ["O", 0.7942, 0.3753, 0.5822], ["Ga", 0.4046, 0.8813, 0.4952], ["Al", 0.89, 0.3822, 0.9287], ["O", 0.528, 0.7423, 0.6313], ["Ga", 0.148, 0.341, 0.7779], ["Al", 0.3181, 0.749, 0.784], ["Al", 0.2001, 0.1885, 0.6354], ["O", 0.5732, 0.5968, 0.6919], ["Ga", 0.9051, 0.6344, 0.4891], ["Ga", 0.7177, 0.0894, 0.7179], ["O", 0.1054, 0.5396, 0.6981], ["O", 0.5708, 0.0396, 0.6906], ["O", 0.7722, 0.3179, 0.4453], ["Ga", 0.0097, 0.0206, 0.8407], ["O", 0.8911, 0.9254, 0.8089], ["O", 0.6346, 0.0588, 0.7655], ["Ga", 0.9362, 0.7885, 0.9006], ["Al", 0.8561, 0.3867, 0.4817], ["O", 0.9496, 0.2665, 0.9593], ["Ga", 0.595, 0.7576, 0.7875], ["Al", 0.4526, 0.5335, 0.8304], ["Ga", 0.3871, 0.3457, 0.9254], ["O", 0.8344, 0.1977, 0.627], ["O", 0.0094, 0.4327, 0.8987], ["O", 0.5159, 0.2375, 0.616], ["O", 0.1321, 0.1197, 0.9849], ["O", 0.133, 0.6294, 0.431], ["O", 0.954, 0.9638, 0.6395], ["O", 0.4575, 0.6604, 0.7944], ["Al", 0.7107, 0.4829, 0.5538], ["O", 0.0281, 0.6369, 0.5232], ["O", 0.7739, 0.3271, 0.893], ["O", 0.1608, 0.9725, 0.8174], ["Ga", 0.7323, 0.501, 0.8031], ["O", 0.4052, 0.2487, 0.5295], ["O", 0.7098, 0.4171, 0.7524], ["O", 0.7682, 0.9952, 0.9517], ["O", 0.4667, 0.4634, 0.4608], ["O", 0.523, 0.85, 0.54], ["O", 0.3073, 0.4956, 0.9528], ["Ga", 0.0857, 0.6049, 0.8249], ["Ga", 0.6171, 0.437, 0.7069], ["O", 0.3412, 0.8824, 0.8791], ["Ga", 0.5431, 0.2449, 0.5606], ["O", 0.6333, 0.6162, 0.4292], ["O", 0.9998, 0.1857, 0.857], ["O", 0.6778, 0.4265, 0.6539], ["O", 0.9638, 0.0221, 0.4644], ["O", 0.8491, 0.3864, 0.8127], ["Al", 0.7147, 0.9694, 0.9024], ["O", 0.8562, 0.995, 0.7062], ["O", 0.9599, 0.6778, 0.855], ["O", 0.1475, 0.5923, 0.6085], ["O", 0.8212, 0.7443, 0.4588], ["O", 0.8009, 0.483, 0.9572], ["O", 0.3449, 0.1703, 0.6647], ["Ga", 0.0212, 0.5928, 0.651], ["O", 0.6132, 0.1346, 0.9888], ["O", 0.223, 0.3384, 0.7267], ["O", 0.5481, 0.9565, 0.9034], ["O", 0.2354, 0.7253, 0.7412], ["O", 0.7476, 0.0831, 0.8631], ["O", 0.3108, 0.2347, 0.4578], ["Al", 0.4143, 0.8966, 0.9281], ["O", 0.0734, 0.2071, 0.6699], ["O", 0.6691, 0.1328, 0.5523], ["O", 0.3634, 0.0943, 0.7446], ["O", 0.6799, 0.6029, 0.5893], ["Al", 0.4117, 0.3353, 0.6434], ["O", 0.0703, 0.8648, 0.5633], ["O", 0.6149, 0.8902, 0.8221], ["O", 0.9981, 0.3383, 0.7481], ["O", 0.2136, 0.7224, 0.8268], ["Ga", 0.924, 0.1197, 0.6679], ["O", 0.415, 0.1022, 0.8315], ["Ga", 0.57, 0.5636, 0.6335], ["O", 0.807, 0.2303, 0.7093], ["O", 0.4042, 0.2578, 0.9708], ["O", 0.2199, 0.2176, 0.8066], ["Al", 0.8138, 0.3589, 0.6361], ["O", 0.3089, 0.778, 0.4644], ["O", 0.5685, 0.8263, 0.7347], ["Ga", 0.3551, 0.2417, 0.7191], ["Ga", 0.8266, 0.2122, 0.5655], ["Al", 0.842, 0.3013, 0.7611], ["Al", 0.4556, 0.8283, 0.5917], ["O", 0.0588, 0.8994, 0.8809], ["Ga", 0.3715, 0.2699, 0.8417], ["Ga", 0.1043, 0.3319, 0.8704], ["O", 0.5176, 0.9773, 0.6046], ["Ga", 0.7407, 0.0201, 0.8098], ["Ga", 0.9976, 0.1312, 0.505], ["O", 0.7908, 0.514, 0.5093], ["O", 0.9686, 0.764, 0.9532], ["Ga", 0.4933, 0.9809, 0.7459], ["O", 0.946, 0.4321, 0.6557], ["O", 0.4752, 0.3424, 0.696], ["O", 0.7756, 0.8753, 0.576], ["O", 0.2618, 0.2985, 0.887], ["O", 0.4557, 0.7503, 0.9525], ["O", 0.129, 0.1282, 0.4217], ["Ga", 0.2214, 0.95, 0.5675], ["O", 0.3031, 0.8126, 0.5838], ["O", 0.7545, 0.7892, 0.662], ["Ga", 0.0697, 0.6953, 0.5711], ["O", 0.6321, 0.6332, 0.9885], ["O", 0.8275, 0.1669, 0.7935], ["O", 0.3068, 0.0007, 0.5199], ["O", 0.9343, 0.6872, 0.6108], ["Ga", 0.8874, 0.7542, 0.8096], ["O", 0.396, 0.4013, 0.8079], ["O", 0.2533, 0.3399, 0.6233], ["O", 0.7875, 0.8372, 0.8855], ["O", 0.1419, 0.1848, 0.5207], ["Ga", 0.637, 0.9673, 0.5602], ["Al", 0.8959, 0.8616, 0.6775], ["Ga", 0.9384, 0.9446, 0.5848], ["O", 0.9962, 0.7453, 0.692], ["Ga", 0.621, 0.396, 0.8892], ["O", 0.5348, 0.4653, 0.9319], ["O", 0.4276, 0.485, 0.6223], ["O", 0.3188, 0.9672, 0.9623], ["Al", 0.2883, 0.1614, 0.505], ["O", 0.9617, 0.4887, 0.4571], ["O", 0.9203, 0.0765, 0.5535], ["O", 0.4958, 0.9699, 0.4604]]}, "structure_after_r2scan": {"lattice_angstrom": [[10.88, 0.0, 0.0], [0.0, 10.88, 0.0], [0.0, 0.0, 32.799]], "sites_fractional": [["Si", 0.0098, 0.0316, 0.4164], ["Si", 0.2371, 0.2225, 0.4143], ["Si", 0.0327, 0.5277, 0.4134], ["Si", 0.2387, 0.736, 0.4201], ["Si", 0.5364, 0.0198, 0.4157], ["Si", 0.7249, 0.2391, 0.4085], ["Si", 0.5196, 0.5221, 0.4173], ["Si", 0.7436, 0.7141, 0.4175], ["Si", 0.1355, 0.3757, 0.3756], ["Si", 0.381, 0.1163, 0.3744], ["Si", 0.1224, 0.8767, 0.3788], ["Si", 0.3777, 0.6313, 0.3761], ["Si", 0.6142, 0.3804, 0.3714], ["Si", 0.874, 0.1301, 0.3716], ["Si", 0.6389, 0.87, 0.377], ["Si", 0.8802, 0.6194, 0.372], ["Si", 0.0036, 0.2553, 0.3323], ["Si", 0.2482, 0.9961, 0.3334], ["Si", 0.0018, 0.754, 0.333], ["Si", 0.2557, 0.5036, 0.3329], ["Si", 0.495, 0.2487, 0.3314], ["Si", 0.7525, 0.9978, 0.332], ["Si", 0.504, 0.7538, 0.3336], ["Si", 0.7499, 0.4977, 0.3313], ["Si", 0.125, 0.125, 0.2902], ["Si", 0.375, 0.375, 0.2902], ["Si", 0.125, 0.625, 0.2902], ["Si", 0.375, 0.875, 0.2902], ["Si", 0.625, 0.125, 0.2902], ["Si", 0.875, 0.375, 0.2902], ["Si", 0.625, 0.625, 0.2902], ["Si", 0.875, 0.875, 0.2902], ["Si", 0.0, 0.0, 0.2488], ["Si", 0.25, 0.25, 0.2488], ["Si", 0.0, 0.5, 0.2488], ["Si", 0.25, 0.75, 0.2488], ["Si", 0.5, 0.0, 0.2488], ["Si", 0.75, 0.25, 0.2488], ["Si", 0.5, 0.5, 0.2488], ["Si", 0.75, 0.75, 0.2488], ["Si", 0.125, 0.375, 0.2073], ["Si", 0.375, 0.125, 0.2073], ["Si", 0.125, 0.875, 0.2073], ["Si", 0.375, 0.625, 0.2073], ["Si", 0.625, 0.375, 0.2073], ["Si", 0.875, 0.125, 0.2073], ["Si", 0.625, 0.875, 0.2073], ["Si", 0.875, 0.625, 0.2073], ["Si", 0.0, 0.25, 0.1659], ["Si", 0.25, 0.0, 0.1659], ["Si", 0.0, 0.75, 0.1659], ["Si", 0.25, 0.5, 0.1659], ["Si", 0.5, 0.25, 0.1659], ["Si", 0.75, 0.0, 0.1659], ["Si", 0.5, 0.75, 0.1659], ["Si", 0.75, 0.5, 0.1659], ["Si", 0.125, 0.125, 0.1244], ["Si", 0.375, 0.375, 0.1244], ["Si", 0.125, 0.625, 0.1244], ["Si", 0.375, 0.875, 0.1244], ["Si", 0.625, 0.125, 0.1244], ["Si", 0.875, 0.375, 0.1244], ["Si", 0.625, 0.625, 0.1244], ["Si", 0.875, 0.875, 0.1244], ["Si", 0.9969, 0.9979, 0.0818], ["Si", 0.2472, 0.2548, 0.0832], ["Si", 0.0002, 0.4975, 0.0816], ["Si", 0.248, 0.7542, 0.0821], ["Si", 0.5, 0.996, 0.0837], ["Si", 0.7492, 0.253, 0.0812], ["Si", 0.4992, 0.4985, 0.0825], ["Si", 0.7487, 0.7543, 0.0814], ["Si", 0.1242, 0.3722, 0.0373], ["Si", 0.3699, 0.1207, 0.0463], ["Si", 0.1222, 0.8757, 0.0387], ["Si", 0.3717, 0.624, 0.0417], ["Si", 0.6203, 0.3769, 0.0385], ["Si", 0.8723, 0.1227, 0.0396], ["Si", 0.6235, 0.8824, 0.0375], ["Si", 0.8741, 0.6257, 0.0414], ["Si", 0.0182, 0.2205, 0.9978], ["Si", 0.2335, 0.0244, 0.0009], ["Si", 0.0168, 0.7267, 0.9987], ["Si", 0.229, 0.5246, 0.9983], ["Si", 0.5021, 0.2254, 0.0039], ["Si", 0.722, 0.0338, 0.9953], ["Si", 0.5167, 0.7276, 0.0013], ["Si", 0.7287, 0.5268, 0.9998], ["Ga", 0.2717, 0.0727, 0.7936], ["Ga", 0.7607, 0.735, 0.6084], ["O", 0.5609, 0.4104, 0.54], ["Al", 0.0508, 0.6915, 0.7321], ["O", 0.3566, 0.9111, 0.7801], ["O", 0.9032, 0.2714, 0.5144], ["Ga", 0.2639, 0.487, 0.5892], ["O", 0.7205, 0.6984, 0.7984], ["Ga", 0.4087, 0.4244, 0.5081], ["Ga", 0.0378, 0.3808, 0.6948], ["Ga", 0.4666, 0.9781, 0.8537], ["O", 0.5963, 0.5147, 0.8441], ["O", 0.4817, 0.2951, 0.8809], ["O", 0.3706, 0.6042, 0.8749], ["O", 0.125, 0.6274, 0.9862], ["O", 0.299, 0.5123, 0.5371], ["O", 0.2136, 0.0648, 0.6071], ["O", 0.631, 0.1331, 0.4255], ["Al", 0.1861, 0.8722, 0.8569], ["Ga", 0.4575, 0.0908, 0.6415], ["Ga", 0.8184, 0.2532, 0.8473], ["O", 0.1053, 0.4536, 0.8209], ["Ga", 0.5747, 0.7646, 0.6826], ["Ga", 0.4142, 0.5988, 0.9269], ["O", 0.9729, 0.6761, 0.781], ["O", 0.7736, 0.3735, 0.5775], ["Ga", 0.402, 0.8805, 0.4924], ["Al", 0.88, 0.3844, 0.9296], ["O", 0.496, 0.7433, 0.6297], ["Ga", 0.1181, 0.3496, 0.7764], ["Al", 0.2939, 0.7569, 0.7825], ["Al", 0.1893, 0.1943, 0.6349], ["O", 0.5685, 0.5982, 0.6887], ["Ga", 0.9113, 0.6384, 0.4902], ["Ga", 0.6863, 0.1144, 0.713], ["O", 0.0511, 0.5598, 0.6962], ["O", 0.5426, 0.0469, 0.6876], ["O", 0.7752, 0.3173, 0.4463], ["Ga", 0.9962, 0.032, 0.8419], ["O", 0.8763, 0.9464, 0.8091], ["O", 0.6217, 0.0569, 0.7612], ["Ga", 0.9304, 0.7985, 0.9044], ["Al", 0.8588, 0.3909, 0.4818], ["O", 0.9468, 0.2677, 0.9579], ["Ga", 0.5709, 0.775, 0.7875], ["Al", 0.4362, 0.5466, 0.831], ["Ga", 0.376, 0.3482, 0.9253], ["O", 0.8158, 0.2008, 0.6239], ["O", 0.9939, 0.4397, 0.898], ["O", 0.4967, 0.2384, 0.6151], ["O", 0.1281, 0.1225, 0.9847], ["O", 0.1298, 0.633, 0.43], ["O", 0.9359, 0.9603, 0.6352], ["O", 0.436, 0.6753, 0.7955], ["Al", 0.6969, 0.4901, 0.5508], ["O", 0.0298, 0.646, 0.5263], ["O", 0.76, 0.3339, 0.8937], ["O", 0.1483, 0.9872, 0.8194], ["Ga", 0.7183, 0.527, 0.8056], ["O", 0.3849, 0.2594, 0.5306], ["O", 0.6948, 0.4571, 0.7543], ["O", 0.7659, 0.9924, 0.9501], ["O", 0.4589, 0.4669, 0.4584], ["O", 0.506, 0.842, 0.5396], ["O", 0.2951, 0.4945, 0.9532], ["Ga", 0.0654, 0.618, 0.8246], ["Ga", 0.6168, 0.43, 0.7052], ["O", 0.3314, 0.8939, 0.88], ["Ga", 0.5265, 0.2528, 0.5599], ["O", 0.63, 0.6201, 0.4297], ["O", 0.9836, 0.1985, 0.8547], ["O", 0.6633, 0.4285, 0.6499], ["O", 0.9519, 0.017, 0.4623], ["O", 0.8304, 0.4054, 0.814], ["Al", 0.7075, 0.9766, 0.9013], ["O", 0.8288, 0.0329, 0.6982], ["O", 0.9498, 0.6876, 0.8596], ["O", 0.1444, 0.5977, 0.6062], ["O", 0.8223, 0.7428, 0.4593], ["O", 0.7925, 0.4844, 0.958], ["O", 0.3267, 0.1867, 0.6664], ["Ga", 0.0077, 0.5855, 0.6418], ["O", 0.612, 0.1347, 0.9867], ["O", 0.1944, 0.3545, 0.7245], ["O", 0.5413, 0.9619, 0.9052], ["O", 0.2042, 0.7126, 0.7432], ["O", 0.7306, 0.0926, 0.8624], ["O", 0.2876, 0.2492, 0.4601], ["Al", 0.407, 0.8984, 0.9295], ["O", 0.0569, 0.2121, 0.6667], ["O", 0.6473, 0.1338, 0.5512], ["O", 0.3556, 0.1183, 0.7454], ["O", 0.6681, 0.607, 0.5883], ["Al", 0.3979, 0.3405, 0.6432], ["O", 0.0552, 0.8817, 0.5577], ["O", 0.5896, 0.9096, 0.8215], ["O", 0.967, 0.3436, 0.7455], ["O", 0.1957, 0.7362, 0.8274], ["Ga", 0.9194, 0.1171, 0.6573], ["O", 0.396, 0.1128, 0.8312], ["Ga", 0.5555, 0.5671, 0.632], ["O", 0.7323, 0.2747, 0.7129], ["O", 0.4041, 0.2526, 0.9681], ["O", 0.2034, 0.23, 0.8028], ["Al", 0.7959, 0.3614, 0.6308], ["O", 0.3008, 0.7825, 0.4628], ["O", 0.5452, 0.8304, 0.7329], ["Ga", 0.3363, 0.2644, 0.7203], ["Ga", 0.8077, 0.2119, 0.5608], ["Al", 0.808, 0.328, 0.7625], ["Al", 0.4241, 0.8261, 0.5887], ["O", 0.0467, 0.9122, 0.8823], ["Ga", 0.3566, 0.2828, 0.8403], ["Ga", 0.0911, 0.3434, 0.8695], ["O", 0.4852, 0.9771, 0.6016], ["Ga", 0.722, 0.0374, 0.8078], ["Ga", 0.9838, 0.1208, 0.5037], ["O", 0.7927, 0.517, 0.5096], ["O", 0.9557, 0.7728, 0.9566], ["Ga", 0.4732, 0.9899, 0.7424], ["O", 0.9356, 0.4266, 0.6474], ["O", 0.458, 0.3587, 0.6955], ["O", 0.7515, 0.8739, 0.575], ["O", 0.2483, 0.3081, 0.8855], ["O", 0.4486, 0.7519, 0.9529], ["O", 0.1221, 0.1295, 0.4245], ["Ga", 0.1989, 0.9799, 0.5598], ["O", 0.2699, 0.8131, 0.5746], ["O", 0.7304, 0.8035, 0.6606], ["Ga", 0.112, 0.721, 0.5661], ["O", 0.6268, 0.6345, 0.988], ["O", 0.794, 0.1909, 0.7932], ["O", 0.321, 0.0076, 0.5186], ["O", 0.9243, 0.6993, 0.6118], ["Ga", 0.859, 0.7775, 0.8206], ["O", 0.3831, 0.4143, 0.8072], ["O", 0.2393, 0.3437, 0.6204], ["O", 0.7867, 0.8475, 0.8807], ["O", 0.1351, 0.1333, 0.5265], ["Ga", 0.6117, 0.9668, 0.5597], ["Al", 0.8674, 0.8817, 0.6783], ["Ga", 0.9137, 0.9346, 0.5803], ["O", 0.9666, 0.7945, 0.7041], ["Ga", 0.6082, 0.4052, 0.8894], ["O", 0.5213, 0.4697, 0.932], ["O", 0.4162, 0.4854, 0.619], ["O", 0.3109, 0.9686, 0.9628], ["Al", 0.2809, 0.1618, 0.5044], ["O", 0.9648, 0.4922, 0.4578], ["O", 0.8971, 0.0733, 0.5516], ["O", 0.5016, 0.9697, 0.4606]]}, "definitions": "The barrier for holes is the channel's valence edge less the insulator's, and that for electrons is the insulator's conduction edge less the channel's. By our own rule, the glass's valence edge passes over one filled level for every 20 anions, which in oxides usually puts it 0.2 to 0.7 eV under the highest, and with nitrogen can put it further. Its conduction edge passes over up to as many empty levels that are spread over fewer than ten atoms.", "notes_on_the_results": {"why_null": "Most of this design's stacks have no gap, so charge can cross their interfaces and pin the line-up. The mean barriers are left null, as are those of each stack with no gap."}, "run_times": ["r²SCAN and HSE06 on the channel's crystal in our DFT code (8 atoms): 26 s on 16 vCPUs (Intel Xeon).", "melt, quench and vibrations of the glass with PET-MAD, 6 runs (125 atoms): 1,262 to 3,240 s each on 4 vCPUs (AMD EPYC, Intel Xeon).", "r²SCAN relaxation of the glass in our DFT code, 6 runs (125 atoms): 113 to 561 s each on 16 vCPUs (AMD EPYC, Intel Xeon).", "levels of the glass in our DFT code, once with HSE06 and twice with dielectric-dependent PBE0, 6 runs (125 atoms): 274 to 1,217 s each on 16 vCPUs (AMD EPYC, Intel Xeon).", "melt and quench of the insulator on the channel with PET-MAD, 10 runs (239 atoms): 563 to 1,585 s each on 16 vCPUs (AMD EPYC, Intel Xeon).", "r²SCAN relaxation of the stack in our DFT code, 10 runs (239 atoms): 117 to 269 s each on 16 vCPUs (AMD EPYC, Intel Xeon)."]}